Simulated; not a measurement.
{"what": "The least recoil energy that knocks F off a surface, as in sputtering and in the ion step of plasma atomic layer etching", "surface": "bare Si(100), with buckled dimers (p(2×2)), then modified (added F: 12 in the cell, or 10.2 per nm²)", "kick": "It's given to the F atom, along the outward normal.", "series": "Other records change the material, its ending, the modifier, its coverage, the kicked atoms or the angle.", "method": "Born–Oppenheimer molecular dynamics in plane-wave PAW DFT, with r²SCAN in VASP, a cutoff of 400 eV and no dipole correction. It has a shifted 2×2 mesh, Gaussian smearing of 0.08 eV, whose free energy it follows, and the PAW files F, H and Si.", "search": "The kicked atoms are given one common velocity, and the rest start still, at 0 K. Velocity Verlet moves them on VASP's forces, with no thermostat and a time step that keeps each move under about 0.1 Å. As bonds stretch, the electrons are solved again from spin-polarised starts, and a lower state is taken. A trial near the threshold then goes back to about where that state became the lower. The energy that it still gains is added to the outward motion of the kicked atoms and their ligands. A trial ends once the leading atom has turned back, or has come clear, with whatever it carries, by 2.5 Å more than the covalent radii's sum and at least 4 Å, or by 0.8 Å less once it's over the whole slab and pulled by under 0.2 eV/Å. One that does neither in 1.6 ps or 700 steps, or that nears the slab's next image, counts as not leaving. One that is clear counts as leaving if it has energy to spare. That is its kinetic energy along the normal, less the binding that remains and the numerical drift of the total energy, of which a hot molecule, or one with atoms that weren't kicked, is charged only its rise's share. The binding comes from the slab and the fragment calculated apart, each neutral and as it stands. Kicks are tried until one that takes it off and one that doesn't lie within 6%. That assumes that a stronger kick never does less, which can fail where the atom runs into others or can take them with it. Where that seemed likely, a weaker kick was tried too.", "limits": "This is one site and one direction, and counts only the first flight. What leaves is taken to be neutral, and the electrons stay in their lowest state that was found. Their total spin is free to change, which a real flight may be too quick for, and would then cost more. There are no vibrations, which would spread the threshold, and no spin–orbit coupling, which would lower it for a heavy open-shell atom. It isn't the ion energy at which sputtering begins, since an ion passes on only part of its energy, and that has to be turned outwards.", "check_against_measurements": "Three thresholds in r²SCAN were checked against electron-beam damage. A threshold's largest part is the energy to free an atom, which was checked by 24 elements' cohesive energies, without zero-point or spin–orbit terms. In r²SCAN those are a mean of 0.36 eV (6%) off, and the differences between elements 0.51 eV (25%), of which 94% have the right sign. The three thresholds meet the marks that were set beforehand, but those differences miss theirs, of 20%, so a comparison between elemental solids is rough. Its bonds to other elements weren't checked.", "slab": "F₁₂H₁₆Si₅₆, over 118 Å². The slab was cut from the bulk crystal, with 7 atomic layers and an H-capped back. The lowest 2 layers and their H are held. Of the surface before its modification: The p(2×2) buckling stands in for the real face's closely related c(4×2). The modified layer is the lowest, in r²SCAN+rVV10 in our DFT code, of those that learned potentials proposed after 10,404 trial structures. A plasma leaves a layer that is less ordered, and often thicker. Its lattice is r²SCAN+rVV10's, from our DFT code. Its free atoms were relaxed in r²SCAN in VASP, to a largest force of 0.03 eV/Å.", "threshold_in_r²SCAN": {"eV": 6.73, "between_eV": [6.516, 6.874], "found": "where the spare energy vanishes, by interpolation", "the_F_leaves_just_above_it_as": "F", "ratio_to_the_frozen_removal_energy": 1.17}, "the_kicked_atoms": {"about": "In r²SCAN, before the kick. Bonds are judged by distance, up to 1.25 times the covalent radii's sum, but none is counted between a compound's cations, and only one for an H on a non-metal. Bader's charges scatter by about 0.1 e between like atoms, and divide a bond between the host's own atoms unreliably.", "kicked_mass_Da": 19.0, "depth_of_the_F_under_the_highest_atom_Å": 0.0, "bonds_to_the_rest_Å": {"F–Si": [1.6]}, "Bader_charges_e": {"the_kicked_F": -0.83, "mean_of_the_atoms_that_hold_it": {"Si": 0.93}}, "the_slab's_gap_on_these_k_points_eV": 1.54}, "frozen_removal_energy": {"about": "The energy to take the kicked atoms far away with every atom frozen, theirs and the slab's, as single points on the r²SCAN structure. The slab and the free atoms are each neutral, and each the lowest that a few starting spins led to. The other methods start from r²SCAN's electronic states, and only rVV10 has long-range dispersion. Nothing relaxes, so it's more than a desorption energy.", "eV": {"r²SCAN": 5.73, "r²SCAN+rVV10": 5.78, "PBEsol": 6.07, "RPBE": 5.46, "HSE06": 5.59}, "the_methods": "agree that it costs energy", "spread_eV": 0.61, "spread_%_of_r²SCAN's": 10.6, "moments_in_r²SCAN_μB": {"free F": 1, "the slab that is left": 1.0}}, "trials_in_r²SCAN": [{"kick_eV": 6.516, "outcome": "F comes clear, but would fall back", "after_fs": 97, "steps_calculated": 44, "highest_rise_Å": 2.93, "kinetic_energy_along_the_normal_eV": 0.13, "binding_that_remains_eV": 0.37, "spare_eV": -0.28, "gained_by_changes_of_spin_state_eV": 0.04, "drift_of_the_total_energy_%_of_the_kick": 0.6}, {"kick_eV": 6.874, "outcome": "F leaves", "after_fs": 64, "steps_calculated": 36, "highest_rise_Å": 2.8, "kinetic_energy_along_the_normal_eV": 0.69, "binding_that_remains_eV": 0.4, "spare_eV": 0.2, "gained_by_changes_of_spin_state_eV": 0.03, "drift_of_the_total_energy_%_of_the_kick": 1.2}, {"kick_eV": 8.321, "outcome": "F leaves", "after_fs": 48, "steps_calculated": 33, "highest_rise_Å": 2.93, "kinetic_energy_along_the_normal_eV": 2.33, "binding_that_remains_eV": 0.35, "spare_eV": 1.92, "gained_by_changes_of_spin_state_eV": 0.15, "drift_of_the_total_energy_%_of_the_kick": 0.7}], "the_slowest_flight_that_left": {"about": "In r²SCAN, after the kick of 6.874 eV. The rise, the kinetic energy and the pull are along the normal, for the centre of mass of the kicked atoms with any ligands that hung on them, less any that have broken away. Their moment is that within the PAW spheres, which hold only part of it.", "columns": ["fs", "rise_Å", "kinetic_energy_eV", "the_cell's_potential_energy_eV", "pull_back_eV_per_Å", "moment_μB"], "rows": [[6.77, 0.53, 5.12, 1.72, 4.25, 0.0], [15.04, 1.06, 3.12, 3.5, 3.16, 0.0], [25.81, 1.59, 1.76, 4.75, 1.87, 0.39], [37.34, 2.02, 1.13, 5.48, 1.07, 0.54], [54.46, 2.54, 0.77, 5.87, 0.48, 0.59]], "hardest_pull_eV_per_Å": 4.29, "at_a_rise_of_Å": 0.45, "as_F_comes_clear": {"angle_from_the_normal_deg": 12, "kinetic_energy_of_its_sideways_motion_eV": 0.03, "kinetic_energy_of_the_slab_eV": 0.34, "largest_move_of_an_atom_of_the_slab_Å": 0.48}}, "least_energy_of_a_particle_that_could_give_the_kick": {"about": "By the kinematics of one elastic head-on collision, from the r²SCAN threshold. They hold only for one direct hit from behind the atom, as by an electron that has crossed a thin foil, and aren't thresholds for a plasma's ions.", "an_ion_eV": {"He": 11.7, "Ne": 6.73, "Ar": 7.7, "Kr": 11.2, "Xe": 15.2}, "an_electron_keV": 55.2}, "tests_of_the_method": {"The frozen removal energy in r²SCAN on a Γ-centred 3×3 mesh": {"eV": 5.73, "difference_eV": 0.0, "difference_%": 0.0}}, "structure": {"about": "In Å, with atoms counted from 0.", "cell": [[10.872, 0.0, 0.0], [0.0, 10.872, 0.0], [0.0, 0.0, 24.5]], "symbols": ["Si", "Si", "Si", "Si", "Si", "Si", "Si", "Si", "Si", "Si", "Si", "Si", "Si", "Si", "Si", "Si", "H", "H", "H", "H", "H", "H", "H", "H", "H", "H", "H", "H", "H", "H", "H", "H", "Si", "Si", "Si", "Si", "Si", "Si", "Si", "Si", "Si", "Si", "Si", "Si", "Si", "Si", "Si", "Si", "Si", "Si", "Si", "Si", "F", "Si", "Si", "Si", "Si", "Si", "Si", "Si", "Si", "Si", "Si", "Si", "Si", "Si", "Si", "Si", "Si", "Si", "Si", "Si", "Si", "F", "F", "F", "F", "F", "F", "F", "F", "F", "F", "F"], "positions": [[5.436, 5.436, 2.928], [8.154, 8.154, 2.928], [5.436, 0.0, 2.928], [8.154, 2.718, 2.928], [0.0, 5.436, 2.928], [2.718, 8.154, 2.928], [0.0, 0.0, 2.928], [2.718, 2.718, 2.928], [9.513, 6.795, 4.287], [1.359, 9.513, 4.287], [9.513, 1.359, 4.287], [1.359, 4.077, 4.287], [4.077, 6.795, 4.287], [6.795, 9.513, 4.287], [4.077, 1.359, 4.287], [6.795, 4.077, 4.287], [4.622, 4.638, 2.007], [6.25, 6.233, 2.007], [7.356, 7.339, 2.007], [8.951, 8.968, 2.007], [4.644, 10.056, 2.0], [6.227, 0.815, 2.0], [7.338, 1.927, 2.0], [8.969, 3.509, 2.0], [0.791, 6.251, 2.0], [10.08, 4.62, 2.0], [3.533, 8.945, 2.0], [1.903, 7.362, 2.0], [0.814, 0.798, 2.007], [10.057, 10.074, 2.007], [1.92, 1.904, 2.007], [3.515, 3.532, 2.007], [8.156, 5.426, 5.642], [0.014, 8.148, 5.642], [8.151, 0.01, 5.643], [10.865, 2.736, 5.644], [1.359, 6.794, 7.031], [4.077, 9.515, 7.033], [1.38, 1.382, 6.966], [4.056, 4.053, 6.966], [-0.023, 5.459, 8.407], [2.718, 8.154, 8.404], [0.036, 0.035, 8.299], [2.717, 2.719, 8.362], [4.145, 6.789, 9.713], [6.849, 9.457, 9.732], [4.068, 1.367, 9.73], [6.789, 4.146, 9.714], [2.597, 5.603, 11.001], [5.957, 7.653, 10.936], [2.839, -0.169, 11.002], [5.607, 2.595, 11.0], [5.649, 7.925, 12.488], [13.604, -0.003, 5.644], [5.442, 2.7, 5.644], [13.575, -5.433, 5.644], [16.293, -2.711, 5.642], [6.795, 1.355, 7.033], [9.51, 4.08, 7.031], [6.776, -4.092, 6.965], [9.531, -1.344, 6.965], [5.456, -0.021, 8.411], [8.153, 2.718, 8.404], [5.4, -5.471, 8.299], [8.153, -2.718, 8.269], [9.518, 1.29, 9.713], [12.233, 4.073, 9.726], [9.457, -4.022, 9.731], [12.161, -1.353, 9.715], [8.652, -0.523, 10.935], [10.703, 2.838, 11.001], [7.655, -4.915, 10.937], [10.349, -2.22, 10.936], [3.918, -1.265, 11.469], [10.655, -2.493, 12.487], [5.026, 3.164, 12.366], [9.61, 3.908, 11.494], [8.38, -0.216, 12.487], [6.704, 1.514, 11.462], [7.926, -5.222, 12.488], [12.403, -4.179, 11.509], [2.266, 0.415, 12.363], [11.303, 2.252, 12.35], [3.191, 4.993, 12.342]], "held_atoms": [0, 1, 2, 3, 4, 5, 6, 7, 8, 9, 10, 11, 12, 13, 14, 15, 16, 17, 18, 19, 20, 21, 22, 23, 24, 25, 26, 27, 28, 29, 30, 31], "kicked_atoms": [52], "direction_of_the_kick": [0, 0, 1], "moves_of_over_0.2_Å_by_the_end_of_the_trial_at_6.874_eV": {"Si 44": [0.09, 0.09, 0.21], "Si 45": [-0.09, -0.1, 0.21], "Si 49": [-0.06, 0.06, 0.47], "F 52": [0.23, -0.22, 2.8], "Si 71": [-0.05, 0.05, 0.19]}}, "run_times": ["r²SCAN relaxation in VASP (84 atoms): 698 s on 32 vCPUs (AMD EPYC).", "single point in VASP (r²SCAN), 7 runs (83 to 84 atoms): 52 to 815 s each on 32 vCPUs (AMD EPYC, Intel Xeon).", "single points of a free atom or molecule in VASP, in several spin states (r²SCAN) (1 atoms): 45 s on 16 vCPUs (AMD EPYC).", "a leg of a r²SCAN trajectory in VASP, 5 runs (84 atoms): 1,908 to 4,934 s each on 32 vCPUs (AMD EPYC, Intel Xeon).", "single points in VASP (r²SCAN, r²SCAN+rVV10, PBEsol, RPBE), 2 runs (83 to 84 atoms): 156 to 214 s each on 32 vCPUs (AMD EPYC).", "single points of a free atom or molecule in VASP, in several spin states (r²SCAN, r²SCAN+rVV10, PBEsol, RPBE) (1 atoms): 59 s on 16 vCPUs (AMD EPYC).", "r²SCAN single point in VASP, with Bader's charges by critic2 (84 atoms): 83 s on 32 vCPUs (AMD EPYC).", "single points in VASP (r²SCAN, HSE06), 2 runs (83 to 84 atoms): 1,033 to 1,873 s each on 32 vCPUs (AMD EPYC, Intel Xeon).", "single points of a free atom or molecule in VASP, in several spin states (r²SCAN, HSE06) (1 atoms): 47 s on 16 vCPUs (AMD EPYC)."]}